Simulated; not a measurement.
{"formula": "BaGa2Sn2", "space_group": "I4/mmm", "property": "band gap", "method": {"name": "HSE06, without phonons or spin–orbit coupling", "program": "dft", "known_error": "In our tests HSE06 closed several narrow gaps, of up to 0.3 eV, and an optical one of 0.75 eV. A zero can also be false where the real crystal has a lower symmetry."}, "notes": ["The remaining notes are on the crystal's structure and ground state.", "r²SCAN puts grey tin, the reference for Sn, about 0.1 eV per atom too far below white tin, the metal (against the real difference in Mehl et al., arXiv:2010.07168). So a metal's formation energy can be about 0.1 eV too high for each Sn atom, as our fit to measured intermetallics also finds, with a wide scatter. That changes its energy above the hull only where elemental Sn is a competing phase."], "values": {"band_gap_eV": 0.0, "band_gap_with_spin_orbit_eV": null}, "structure": {"cell": {"a": 5.07, "c": 10.483}, "sites": [["Ba", "2a", 0, 0, 0], ["Ga", "4e", 0, 0, 0.379], ["Sn", "4d", 0, 0.5, 0.25]], "relaxed_in": "r²SCAN", "starting_structure": "a calculated one from the Alexandria database"}, "ground_state": {"method": "r²SCAN", "program": "dft", "energy_above_hull_meV_per_atom": 35, "band_gap_eV": 0.0, "band_gap_with_spin_orbit_eV": 0.0, "magnetic_order": "none"}, "notes_on_the_results": {"notes": ["HSE06 with spin–orbit coupling wasn't run, since so plain a metal would have no gap with it either."]}, "run_times": {"this_property": ["HSE06 single point with band energies (5 atoms, 147 k-points, bands at 7 k-points): 17 s on 16 vCPUs (AMD EPYC)."]}}